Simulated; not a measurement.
{"formula": "YCr(PO4)2", "space_group": "P-3m1", "property": "altermagnetism and spin splitting", "method": {"name": "r²SCAN+U (U = 1 eV on Cr)", "program": "dft", "known_error": "Its classing of a given order agreed with a second analysis for all 137 antiferromagnets in our tests, so it is as sure as the calculated order and structure."}, "notes": ["These values belong to the calculated collinear order, which may well not be the real one, and another order would have others.", "The remaining notes are on the crystal's structure and ground state.", "In our tests on oxides, the gap in r²SCAN with a U missed measured ones by 0.5 eV on average, and was about as often too wide as too narrow.", "r²SCAN+U can choose the wrong magnetic order, or give one to a crystal that really has none."], "values": {"is_altermagnet": false, "largest_spin_moment_within_a_sphere_μB": 2.41}, "structure": {"cell": {"a": 5.059, "c": 6.425}, "sites": [["Y", "1a", 0, 0, 0], ["Cr", "1b", 0, 0, 0.5], ["P", "2d", "1/3", "2/3", 0.2234], ["O", "2d", "1/3", "2/3", 0.9874], ["O", "6i", 0.1669, 0.8331, 0.2977]], "relaxed_in": "r²SCAN+U (U = 1 eV on Cr)", "starting_structure": "a calculated one from the Alexandria database"}, "ground_state": {"method": "r²SCAN+U", "program": "dft", "energy_above_hull_meV_per_atom": 101, "magnetic_order": "antiferromagnetic"}, "notes_on_the_results": {"notes": ["In the calculated order, spins are opposed in 2/3 of the Cr–Cr pairs at 5.06 Å and in all at 6.42 Å. The real crystal's pattern can be another.", "It isn't an altermagnet, since a translation takes one spin's atoms to the other's, which makes the two spins' bands the same at every k-point. None of the orders that were searched is one."]}}